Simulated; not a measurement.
{"formula": "K3ErCl6", "space_group": "P2_1/c", "property": "orbital make-up of the electronic states", "method": {"name": "r²SCAN+rVV10, with Löwdin's projections of the states", "program": "our DFT code", "known_error": "In our tests on 61 crystals, our DFT code and VASP agreed within 0.05 eV on a centre and 1 point on a share nine times in ten, but another choice of orbitals often changes a share by 10 to 60% of itself, and typically moves a centre by 0.1 eV, or by 0.3 for an early metal's d and 0.7 for a metal's p."}, "notes": ["Our DFT code projects the states on free atoms' orbitals, made orthogonal by Löwdin's method, and our own script averages over energy, so counts and shares are approximate.", "A shell's centre is the mean energy of the middle 80% of its filled states, over all its element's atoms, and its marks are the means around their 10% and 90% points. Its count includes its share of the bonds, so a formally empty shell has one too.", "Energies are from the valence-band top, and states are counted down to −17 eV. A shell may have gaps between its marks, so its centre is a mean and needn't be a level. Weight in a distant band can pull a mark far out, and the centre too.", "The shares of the highest filled and the lowest empty state are means over any states that are degenerate with them. Those within 0.3 eV can differ, since a flatter band nearby can outweigh that state.", "The rest of the states lies in shells that aren't named, such as most elements' outer s, or in no orbital, as between the atoms. At the lowest empty state it is so large that the named shells are a poor description. Most metals' empty p shells aren't projected on, so their neighbours' counts and shares take in part of that weight.", "The d shell of Er is wide enough to take in part of the neighbours' states, so its weight in the filled states can be too high.", "The remaining notes are on the crystal's structure and ground state.", "Er is calculated as trivalent, with its 4f electrons held in the core, so their moment and levels are left out. Its PAW file is pslibrary's, regenerated with an added f projector that was set by agreement with VASP.", "The gap in r²SCAN+rVV10 is usually too narrow, but the 4f levels that are left out, above all Pr's and Tb's, can really lie inside a wide gap, and make the real one narrower still."], "values": {"filled_shells": {"K 3p": {"electrons_per_atom": 6.0, "centre_eV": -11.12, "lower_mark_eV": -11.2, "upper_mark_eV": -11.0}, "Er 5d": {"electrons_per_atom": 1.7, "centre_eV": null, "lower_mark_eV": null, "upper_mark_eV": -1.1}, "Cl 3p": {"electrons_per_atom": 5.6, "centre_eV": -1.01, "lower_mark_eV": -1.9, "upper_mark_eV": -0.2}}, "shares_within_0.3_eV_of_the_valence_band_top_percent": {"Cl 3p": 99, "the rest": 1}, "shares_within_0.3_eV_of_the_conduction_band_bottom_percent": {"Er 5d": 75, "Cl 3p": 9, "the rest": 15}, "shares_of_the_highest_filled_state_percent": {"Cl 3p": 99, "the rest": 1}, "shares_of_the_lowest_empty_state_percent": {"Er 5d": 39, "Cl 3p": 4, "the rest": 57}}, "structure": {"cell": {"a": 12.921, "b": 7.667, "c": 12.316, "beta": 110.34}, "sites": [["K", "4e", 0.1099, 0.0454, 0.3745], ["K", "4e", 0.3146, 0.0524, 0.7668], ["K", "4e", 0.321, 0.5814, 0.6083], ["Er", "2a", 0, 0, 0], ["Er", "2d", 0.5, 0, 0.5], ["Cl", "4e", 0.1024, 0.0274, 0.8541], ["Cl", "4e", 0.1065, 0.7049, 0.0777], ["Cl", "4e", 0.1552, 0.1706, 0.1518], ["Cl", "4e", 0.3324, 0.6988, 0.8889], ["Cl", "4e", 0.3549, 0.2325, 0.5018], ["Cl", "4e", 0.4998, 0.6334, 0.1959]], "relaxed_in": "r²SCAN+rVV10", "starting_structure": "a measured one from the Crystallography Open Database"}, "ground_state": {"method": "r²SCAN+rVV10", "program": "our DFT code", "energy_above_hull_meV_per_atom": 3, "magnetic_order_without_4f_moments": "none"}, "notes_on_the_results": {"notes": ["Part of Er 5d lies far down, among the s bands, which pull its lower mark down to −13.2 eV, and can pull its centre too, which comes out at −3.35 eV, so neither is given as a value.", "The highest energy at which K 3p holds most of the states is −10.98 eV, and the next band begins 8.45 eV above that."]}, "run_times": {"this_property": ["Our DFT code, r²SCAN+rVV10 single point with density of states (40 atoms, 36 k-points, 200-point k-mesh for the density of states): 3.3 min on 16 vCPUs (AMD EPYC)."]}}